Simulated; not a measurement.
{"formula": "Y2ScAlO", "space_group": "P4/mmm", "property": "Bader charges", "method": {"name": "r²SCAN, with Bader's analysis of the density", "program": "our DFT code", "known_error": "In our tests on over 100 crystals, our DFT code's and VASP's mean charges of an element differed by 0.01 e in the median, and by about 0.3 e at most, in perchlorates, where our DFT code's match a calculation with all the electrons."}, "notes": ["A Bader charge is not an oxidation state: in a salt it's usually smaller, and in an alloy it also counts how the atoms share the space.", "Our own script averages the atoms' charges, and gives any maximum of the density on a bond between two like atoms of a non-metal or metalloid to those atoms.", "Electrons between the atoms, as in an electride, count as an atom's unless the density has a maximum there."], "values": {"mean_charges_e": {"Y": 1.33, "Sc": 1.21, "Al": -2.26, "O": -1.6}, "mean_basin_volumes_Å3": {"Y": 17.4, "Sc": 14.1, "Al": 37.0, "O": 12.4}}, "structure": {"cell": {"a": 4.754, "c": 4.35}, "sites": [["Y", "2e", 0, 0.5, 0.5], ["Sc", "1a", 0, 0, 0], ["Al", "1c", 0.5, 0.5, 0], ["O", "1b", 0, 0, 0.5]], "relaxed_in": "r²SCAN", "starting_structure": "a calculated one from the Alexandria database"}, "ground_state": {"method": "r²SCAN", "program": "our DFT code", "energy_above_hull_meV_per_atom": 14, "magnetic_order": "none"}, "run_times": {"this_property": ["Our DFT code, r²SCAN single point with Bader charges (5 atoms, 864 k-points): 7 s on 4 vCPUs (AMD EPYC)."]}}